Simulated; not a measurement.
{"formula": "MnRu6Si5", "space_group": "Cmmm", "property": "surface energy and work function", "of": {"face": "(1 0 0)", "termination": "MnRu6Si5, with MnRu6Si5 at 2.06 Å beneath it as cut"}, "method": {"name": "r²SCAN on a slab", "program": "dft", "known_error": "In our r²SCAN tests on four faces of Fe and Ni, work functions were 0.25 to 1.0 eV too low, and Fe's mean surface energy matched measurement; other magnets' are untested."}, "notes": ["The slab was started in the crystal's magnetic order, and no other was tried at the face.", "The surface stress is rough: in our test on one face of a metal, it went from 0.8 to 1.9 N/m with the mesh and the thickness.", "The moments are sizes, for each element's outermost atoms, however deep those lie. Each is within a sphere whose radius is about 0.4 of its atom's shortest bond, so a change in that bond at the face changes the value by that alone.", "The cut breaks 27.5 Ru–Si (2.49 to 2.54 Å), 16.5 Ru–Ru (2.87 to 2.95 Å), 5.5 Mn–Ru (2.56 Å) and 5.5 Mn–Si (2.89 Å) bonds per nm², for the two new faces together.", "The slab is bare and stoichiometric. A learned potential (PET-OMat) chose its cut and starting positions, from which r²SCAN relaxed it. A reconstruction may have been missed, and no other thickness was tried.", "The remaining notes are on the crystal's structure and ground state.", "r²SCAN can give a metal moments that are too large, or that the real one lacks, and can choose the wrong order."], "structure": {"cell": {"a": 4.127, "b": 12.423, "c": 5.845}, "sites": [["Mn", "2a", 0, 0, 0], ["Ru", "4l", 0, 0.5, 0.2602], ["Ru", "8n", 0, 0.17, 0.2533], ["Si", "2d", 0, 0, 0.5], ["Si", "4i", 0, 0.3377, 0], ["Si", "4j", 0, 0.3323, 0.5]], "relaxed_in": "r²SCAN", "starting_structure": "a calculated one from the Alexandria database", "slab": {"atoms": 120, "thickness_A": 10.3, "surface_cell": {"a": 11.69, "b": 12.42, "gamma": 90.0}}}, "values": {"surface_energy_J_per_m2": 1.92, "work_function_eV": 4.81, "tensile_surface_stress_averaged_over_directions_N_per_m": 4.1, "outer_atoms_move_out_from_slab_middle_A": {"Mn": 0.22, "Ru": -0.1, "Si": {"least": -0.07, "greatest": 0.07}}, "moment_within_spheres_of_topmost_atoms_μB": {"Mn": 3.98}, "their_moment_within_spheres_in_the_crystal_μB": {"Mn": 3.55}}, "ground_state": {"method": "r²SCAN", "program": "dft", "energy_above_hull_meV_per_atom": 5, "magnetic_order": "antiferromagnetic"}, "run_times": {"this_property": ["The learned potential PET-OMat, first guess at the structure, which DFT may not use (24 atoms): 10 s on 4 vCPUs (Intel Xeon).", "The learned potential PET-OMat, screening and relaxations of candidate slabs, 5 runs: from 11 s (at most 96 atoms) to 3.1 min (at most 96 atoms, 9 faces) on 16 vCPUs (AMD EPYC), summing to 6.4 min.", "r²SCAN relaxation in a fixed cell, 3 runs (spin-polarised, cell with vacuum, 5 steps): from 87 s (48 atoms, 36 k-points) to 6.7 min (120 atoms, 12 k-points) on 16 vCPUs (Intel Xeon), summing to 11 min.", "r²SCAN single point, 3 runs (spin-polarised, cell with vacuum): from 44 s (48 atoms, 70 k-points) to 3.5 min (120 atoms, 25 k-points) on 16 vCPUs, summing to 7.2 min.", "r²SCAN single point (24 atoms, 770 k-points, spin-polarised): 7 s on one H100 GPU.", "r²SCAN single point, 2 runs (24 atoms, spin-polarised): 1.8 min (840 k-points) and 4.2 min (800 k-points) on 16 vCPUs (AMD EPYC).", "Together these used 8.1 vCPU-hours and 7 s of an H100.", "These runs were for 3 cuts of its faces together."]}}